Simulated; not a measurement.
{"formula": "BaYb2Sb2", "space_group": "P-3m1", "property": "electric field gradients and quadrupole couplings", "method": {"name": "r²SCAN+rVV10", "program": "dft", "known_error": "In our tests on 74 crystals, 83 quadrupole couplings of various elements lay typically 10% from the measured ones, and within 25% four times in five, though small ones can be far off."}, "notes": ["The gradients are for atoms at rest. Vzz is the tensor's principal value of largest size. A coupling is the size of eQVzz/h, for the isotope's tabulated quadrupole moment Q (Stone, IAEA, INDC(NDS)-0833, 2021).", "Spin–orbit coupling is left out, which can move the gradients at and beside Yb and Sb. In our tests it moved some heavy elements' by next to nothing, and Bi's in Bi₂Se₃ by over half.", "The remaining notes are on the crystal's structure and ground state.", "r²SCAN binds trivalent Yb too weakly, by about 0.6 eV for each Yb atom beyond its usual error, and divalent YbCl₂ by 0.4, in our tests against measurement."], "caution": "Some of these results are doubtful; see the notes after them.", "structure": {"cell": {"a": 5.102, "c": 8.35}, "sites": [["Ba", "1a", 0, 0, 0], ["Yb", "2d", "1/3", "2/3", 0.3676], ["Sb", "2d", "1/3", "2/3", 0.7471]], "relaxed_in": "r²SCAN+rVV10", "starting_structure": "a calculated one from the Open Quantum Materials Database"}, "values": {"sites": {"Ba": {"Vzz_1e21_V_per_m2": -1.03, "asymmetry": 0.0, "isotope": "137Ba", "quadrupole_coupling_size_MHz": 5.9, "highest_NQR_line_MHz": 2.95}, "Yb": {"Vzz_1e21_V_per_m2": null}, "Sb": {"Vzz_1e21_V_per_m2": 1.67, "asymmetry": 0.0, "Vzz_axis": "along c (towards a neighbouring Yb)", "isotope": "121Sb", "quadrupole_coupling_size_MHz": 21.9, "highest_NQR_line_MHz": 6.58}}}, "ground_state": {"method": "r²SCAN+rVV10", "program": "dft", "energy_above_hull_meV_per_atom": 58, "magnetic_order": "none"}, "notes_on_the_results": {"notes": ["In 10²¹ V/m², Vzz comes out as +3.0 (asymmetry 0.00) at Yb. That isn't given as a value, since the f shell may be partly filled, and this calculation can't be relied on for which of its orbitals are filled.", "By Löwdin's projections, Sb's p orbital along the axis of Vzz holds 1.32 electrons, and the two across it 1.34 each on average. These counts move charge from anions to cations, so they compare only between sites with like neighbours, and to about 0.03 electron. In our tests an imbalance of under 0.2 electron followed the gradient poorly.", "At Ba, a coarser mesh of k-points may change the gradient by up to a quarter, or by 0.04 × 10²¹ V/m² where it is small.", "The remaining notes are on the crystal's structure and ground state.", "r²SCAN puts ytterbium's filled 4f states too high, which often closes a gap. In that functional the crystal's electrons nearly fill whole bands, so the real one may well be a semiconductor.", "Spin–orbit coupling takes the ground state's density of states at the Fermi level from 0.90 to 15.93 per eV per atom. So large a change may come from a sharp peak, and is then unreliable."]}, "run_times": {"this_property": ["r²SCAN+rVV10 single point with electric field gradients, 2 runs (5 atoms): 16 s (1,352 k-points) and 22 s (2,560 k-points) on 16 vCPUs (Intel Xeon).", "r²SCAN+rVV10 single point (5 atoms, 576 k-points): 45 s on 4 vCPUs (Intel Xeon).", "Together these used 13 vCPU-minutes."]}}